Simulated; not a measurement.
{"formula": "Pr2Co2I", "space_group": "P6_3/mmc", "property": "electron–phonon coupling and superconductivity", "method": {"name": "An attempt at harmonic phonons and their coupling to the electrons by linear response in r²SCAN, without spin–orbit coupling, and then at the isotropic Eliashberg equations, with an assumed μ* of 0.13, the conventional value (arXiv:cond-mat/9604124), which we take at the phonons' root mean square energy", "program": "our DFT code", "known_error": "In our tests on 39 superconductors it gave 0.3 to 5.5 times the measured transition temperature, and typically 1.3 times, on 20 its λ was typically 1.5 times the value inferred from experiment, and a few metals that hardly superconduct, or don't, got transitions of up to 12 K, but no crystal in those tests has 4f moments."}, "notes": ["Spin fluctuations are left out, and if they are strong here they would lower the transition, or remove it. The 4f moments of Pr, which would break the pairs and could remove any transition, are left out.", "The second relaxation and the linear response have no dispersion forces.", "The remaining notes are on the crystal's structure and ground state.", "Pr is calculated as trivalent, with its 4f electrons held in the core, so their moment and levels are left out. Its PAW file is pslibrary's, regenerated with an added f projector that was set by agreement with VASP.", "The ground state's values with spin–orbit coupling are our DFT code's without it, plus the changes that VASP finds in r²SCAN, since our DFT code can't add it with our PAW files that hold 4f electrons in the core.", "r²SCAN+rVV10 can give a metal moments that are too large, or that the real one lacks, and can choose the wrong order."], "caution": "Some of these results are doubtful; see the notes after them.", "structure": {"cell": {"a": 4.057, "c": 17.661}, "sites": [["Pr", "4e", 0, 0, 0.1072], ["Co", "4f", "1/3", "2/3", 0.5025], ["I", "2c", "1/3", "2/3", 0.25]], "relaxed_in": "r²SCAN+rVV10", "starting_structure": "a calculated one from the Materials Project"}, "values": {"electron_phonon_coupling_lambda": null, "superconducting_temperature_without_4f_moments_K": null}, "ground_state": {"method": "r²SCAN+rVV10", "program": "our DFT code", "energy_above_hull_meV_per_atom": 0, "magnetic_order_without_4f_moments": "ferromagnetic", "kind_of_order_is_decided_in_this_method": false}, "notes_on_the_results": {"notes": ["No value is given. The ground state has moments, which a run in PBEsol didn't keep, and this calculation is of the crystal without them.", "The run's numbers follow all the same. They may be far off.", "Our DFT code relaxed the crystal again in r²SCAN, where its volume is 2.1% smaller. Linear response gave its harmonic phonons and their coupling to the electrons, on a mesh that stands for a supercell 12 Å wide. The electrons' smearing of 0.4 eV, with which the phonons were calculated, can hide a weak charge-density wave. For the sums over the Fermi surface, the phonons and their coupling were interpolated onto a much denser mesh.", "Coupling: λ = 0.53, with 0.66 states per eV per atom at r²SCAN's Fermi level. The phonons that couple have a logarithmic mean of 15.1 meV and a root mean square of 18.2 meV, so λ⟨ω²⟩ = 177 meV². That product goes inversely as the mass of the atoms that move, so it weighs light atoms most, and compares the strength of scattering only between crystals of like masses. The highest phonon is 28.6 meV.", "Phonons under 14.2 meV give half of λ. By wavevector, the 36% of the zone that couples most strongly gives half. The three lowest of the 30 branches give 8%. By the atoms that move, Pr gives 0.19, Co gives 0.27 and I gives 0.08.", "Transition: the isotropic Eliashberg equations give 1.5 K with an assumed repulsion of μ* = 0.13 at the phonons' root mean square energy, 2.5 K with 0.10 and 0.84 K with 0.16. McMillan's formula gives 1.7 K, and Allen and Dynes's 1.8 K.", "The anisotropic equations, which let the gap vary over the Fermi surface as it can in a clean crystal, and follow the density of states away from the Fermi level, give 1.4 K. At a quarter of that temperature, the middle 90% of the states at the Fermi level have gaps of 0.18 to 0.23 meV, a spread of 22% of their mean.", "The coupling makes the electrons 1 + λ = 1.53 times as heavy, and with that their heat capacity over the temperature is γ = 11.92 mJ/(mol K²) per formula unit. The bands alone give a plasma energy of E = 2.0 eV and a Fermi speed of v = 0.24 × 10⁶ m/s, in the mean over directions. Without defects, the London penetration depth is then ħc√(1 + λ)/E = 124 nm. Mitrović's fit gives a superconducting gap of Δ = 0.232 meV for the isotropic transition, and so a coherence length of ħv/(πΔ(1 + λ)) = 139 nm.", "With an eighth of the points on the mesh for the Fermi surface, λ comes out within 1%, and the transition within 0.1 K. The density of states on the mesh for the Fermi surface is 4% below the converged one, so λ is probably about as much too low. The figure that is given for the states at the Fermi level is the converged one, and not the mesh's. The phonons' own mesh wasn't refined. The phonons were calculated directly at none of the wavevectors that would double the primitive cell, so an instability there could be missed.", "The remaining notes are on the crystal's structure and ground state.", "The magnetic order is undecided, since the lowest states are too close to rank with confidence."]}, "run_times": {"this_property": ["Our DFT code, r²SCAN single point, 2 runs (10 atoms): 11 s (72 k-points) and 20 s (432 k-points) on 4 vCPUs (Intel Xeon).", "Our DFT code, r²SCAN relaxation (10 atoms, 243 k-points, 6 steps): 9 s on 16 vCPUs (AMD EPYC).", "Our DFT code, r²SCAN DFPT electron–phonon coupling with its ground state, Boltzmann resistivity and Eliashberg equations (10 atoms, 243 k-points, 9-point q-mesh, 4,608-point fine k- and q-mesh): 50 min on 60 vCPUs (Intel Xeon).", "Together these used 50 vCPU-hours."]}}